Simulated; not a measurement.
{"formula": "Rb6OI2Cl2", "space_group": "C2/m", "property": "Bader charges", "method": {"name": "r²SCAN+rVV10, with Bader's analysis of the density", "program": "our DFT code", "known_error": "In our tests on over 100 crystals, our DFT code's and VASP's mean charges of an element differed by 0.01 e in the median, and by about 0.3 e at most, in perchlorates, where our DFT code's match a calculation with all the electrons."}, "notes": ["A Bader charge is not an oxidation state: in a salt it's usually smaller, and in an alloy it also counts how the atoms share the space.", "Our own script averages the atoms' charges, and gives any maximum of the density on a bond between two like atoms of a non-metal or metalloid to those atoms.", "The values leave out spin–orbit coupling.", "The remaining notes are on the crystal's structure and ground state.", "The gap in r²SCAN+rVV10 is typically 20 to 30% too narrow, by our tests."], "structure": {"cell": {"a": 8.215, "b": 13.459, "c": 8.611, "beta": 108.61}, "sites": [["Rb", "4i", 0.2078, 0, 0.8066], ["Rb", "8j", 0.2082, 0.1484, 0.1909], ["O", "2a", 0, 0, 0], ["I", "4h", 0, 0.1836, 0.5], ["Cl", "4g", 0, 0.3398, 0]], "relaxed_in": "r²SCAN+rVV10", "starting_structure": "a calculated one from the Alexandria database"}, "values": {"mean_charges_e": {"Rb": 0.81, "O": -1.51, "I": -0.82, "Cl": -0.86}, "mean_basin_volumes_Å3": {"Rb": 29.5, "O": 22.9, "I": 61.2, "Cl": 39.5}}, "ground_state": {"method": "r²SCAN+rVV10", "program": "our DFT code", "energy_above_hull_meV_per_atom": 56, "magnetic_order": "none"}, "notes_on_the_results": {"notes": ["The basins leave out 11% of the cell, where the density is under 0.001 electrons per bohr³."]}, "run_times": {"this_property": ["Our DFT code, r²SCAN+rVV10 single point with Bader charges (11 atoms, 100 k-points): 16 s on 16 vCPUs (Intel Xeon)."]}}